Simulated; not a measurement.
{"formula": "La2AgZn4Al3", "space_group": "P-4m2", "property": "Bader charges", "method": {"name": "r²SCAN, with Bader's analysis of the density", "program": "our DFT code", "known_error": "In our tests on over 100 crystals, our DFT code's and VASP's mean charges of an element differed by 0.01 e in the median, and by about 0.3 e at most, in perchlorates, where our DFT code's match a calculation with all the electrons."}, "notes": ["Sites are numbered by element in the order of the structure's list, and are given only where an element's atoms differ by 0.05 e or more.", "A Bader charge is not an oxidation state: in a salt it's usually smaller, and in an alloy it also counts how the atoms share the space.", "Our own script averages the atoms' charges, and gives any maximum of the density on a bond between two like atoms of a non-metal or metalloid to those atoms.", "Electrons between the atoms, as in an electride, count as an atom's unless the density has a maximum there."], "values": {"mean_charges_e": {"La": 1.46, "Ag": -0.66, "Zn": -0.98, "Al": 0.56}, "charges_of_unlike_sites_e": {"Zn1": -1.02, "Zn2": -1.0, "Zn3": -0.96}, "mean_basin_volumes_Å3": {"La": 23.4, "Ag": 22.4, "Zn": 21.7, "Al": 15.5}}, "structure": {"cell": {"a": 4.365, "c": 10.622}, "sites": [["La", "2g", 0, 0.5, 0.2561], ["Ag", "1a", 0, 0, 0], ["Zn", "1c", 0.5, 0.5, 0.5], ["Zn", "1d", 0, 0, 0.5], ["Zn", "2g", 0, 0.5, 0.8655], ["Al", "1b", 0.5, 0.5, 0], ["Al", "2g", 0, 0.5, 0.6295]], "relaxed_in": "r²SCAN", "starting_structure": "a calculated one from the Alexandria database"}, "ground_state": {"method": "r²SCAN", "program": "our DFT code", "energy_above_hull_meV_per_atom": 39, "magnetic_order": "none"}, "run_times": {"this_property": ["Our DFT code, r²SCAN single point with Bader charges (10 atoms, 432 k-points): 41 s on 4 vCPUs (AMD EPYC)."]}}